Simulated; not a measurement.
{"formula": "BaCd2SbAs", "space_group": "P3m1", "property": "optical response and colour of a metal", "method": {"name": "r²SCAN+rVV10", "program": "dft", "known_error": "In our tests on 21 metals, its reflectance near 633 nm missed the measured one by 4 percentage points in the median, but by 19 to 28 in copper, TiN and AuAl₂, and in an earlier test by 38 in VN."}, "notes": ["The spectrum is that of independent particles, without local fields or spin–orbit coupling. The free electrons' damping isn't calculated, but taken as 0.1 eV. The transitions between bands are smeared by 0.1 eV, and their lifetimes, which would smooth peaks and dips, are left out.", "A reflectance is a flat surface's at normal incidence, and the colour is that of its mirror reflection in daylight. They and ε are means over polarisations. The film is free-standing and has that mean ε, and the sunlight is AM1.5G. The sphere is far smaller than the wavelength, and a value for a range is a mean over photon energy. The dip is the lowest clear local minimum from 390 to 750 nm, and its place is only rough."], "caution": "Some of these results are doubtful; see the notes after them.", "values": {"unscreened_plasma_energy_of_free_electrons_eV": null, "polarisation_of_plasmon_and_onset": "none, as they are those of the mean ε", "lowest_plasmon_eV": null, "interband_onset_eV": null, "reflectance_percent": {"450 nm": 41, "550 nm": 44, "633 nm": 42, "650 nm": 41}, "permittivity_at_633_nm": {"ε1": 19, "ε2": 7.8}, "dip_in_reflectance": {"wavelength_nm": 490, "reflectance_percent": 40}, "interband_ε2": {"0.5 eV": 2.2, "0.75 eV": 2.5, "1 eV": 2.1, "1.25 eV": 2.1, "1.5 eV": 3.1, "2 eV": 9.2, "3 eV": 17, "5 eV": 9.1}, "colour_CIELAB": {"L*": 72, "a*": 1, "b*": 2, "C*": 2}, "sunlight_absorbed_by_an_opaque_piece_percent": 61, "daylight_through_a_10_nm_film_percent": 29, "width_of_hyperbolic_range_eV": 0.0, "absorption_of_a_small_sphere_in_water_um2_per_um3": {"400 to 700 nm": 7.5, "700 to 1350 nm": 1.1}, "mean_interband_ε2_from_800_to_2500_nm": 2.3}, "structure": {"cell": {"a": 4.659, "c": 7.891}, "sites": [["Ba", "1a", 0, 0, 0], ["Cd", "1b", "1/3", "2/3", 0.3478], ["Cd", "1c", "2/3", "1/3", 0.6041], ["Sb", "1b", "1/3", "2/3", 0.7215], ["As", "1c", "2/3", "1/3", 0.2463]], "relaxed_in": "r²SCAN+rVV10", "starting_structure": "a calculated one from the Open Quantum Materials Database"}, "ground_state": {"method": "r²SCAN+rVV10", "program": "dft", "energy_above_hull_meV_per_atom": 16, "magnetic_order": "none"}, "notes_on_the_results": {"notes": ["In this method it is a semimetal, whose few free carriers depend on how the Fermi level is smeared. Their plasma energy comes out about 0.2 eV (0.2 across c and 0.1 along c), which is too rough to count as a value, and the plasmon gets none either.", "Up to 8 eV, the mean ε₂ of the transitions between bands has local peaks of 2.5 at 0.8 eV, 15 at 2.2 eV and 18 at 3.2 eV. It is already over 1 at 0.3 eV, the lowest energy that is looked at, so no onset is given.", "The absorption of a small sphere of it in water has no strong, clear peak between 0.5 and 5 eV, but rises to 61 μm² per μm³ by 5 eV. The sphere's plasmon needs ε₁ near −3.5 and a small ε₂.", "From 3.70 eV to 4.74 eV, ε₁ is negative for one polarisation and positive for another. But to count as hyperbolic it has to be larger in size than ε₂ in both, and no such range is 0.05 eV wide. Within that stretch it comes nearest at 4.48 eV, where ε is −2.9 + 10i across c and 2.8 + 12i along c.", "The remaining notes are on the crystal's structure and ground state.", "The ground state's bands, in r²SCAN+rVV10, touch or overlap only slightly, and that functional can close a real gap."]}, "run_times": {"this_property": ["r²SCAN+rVV10 single point with independent-particle optics (5 atoms, 450 k-points, 87 bands, k·p interpolation between the k-points): 81 s on 4 vCPUs (Intel Xeon)."]}}